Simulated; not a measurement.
{"property": "formation energy and charge levels of a defect in a 2D semiconductor or insulator", "host": "monolayer WSi₂N₄ (MoSi₂N₄ type (α₁))", "formula": "WSi2N4", "defect": "N on a site of Si", "symbol": "N_Si", "series": ["Atoms on a site of Si, in monolayer WSi₂N₄, with what is put in changing", "Monolayers with N on the site of a cation, with the host changing"], "method": "Plane-wave PAW DFT in our DFT code, on a free-standing monolayer that repeats only in its plane, with no symmetry and no vibrations. r²SCAN+rVV10 made 90 rough relaxations in a cell of 112 sites at one k-point, from different sites, remade bonds, random moves and net spins, and from the lowest neutral shapes among 120 relaxations in the learned potential PET-MAD and in another. r²SCAN+rVV10 relaxed the lowest few at each charge in the main cell of 252 sites at Γ, and HSE06, which has no dispersion here, relaxed the lowest few of those, and each charge's shape at the next. r²SCAN+rVV10 also tried HSE06's lowest. rev-vdW-DF2 relaxed only r²SCAN+rVV10's lowest, or failing that HSE06's. Each of these three functionals has its own lattice, which is held. Forces were brought under 0.025 eV/Å. The charges from −2 to +2 were tried. The screened hybrid is a single point on HSE06's structure. It is r²SCAN with a share of exact exchange that follows the sheet's calculated screening, from 11% at short range to 100% at long range. Spin–orbit coupling is only in the values that name it, which are single points with any moment along the normal. Each listed charge's lowest state in the main cell was tested by our DFT code's search for lower electronic states. A charged cell is corrected to a lone defect by our own form of the dielectric-slab correction (after Komsa and others, Phys. Rev. X 4, 031044), with r²SCAN+rVV10's static polarisabilities and the far atoms' potentials.", "lab_check_and_known_error": "This kind missed its lab check for levels, sites and ionisation energies, and passed it for the type of doping. The levels were measured by tunnelling in Mo and W dichalcogenides on substrates, while these sheets are free, and are themselves uncertain by 0.1 to 0.35 eV. With spin–orbit shifts added, HSE06's one-electron levels missed 21 measured depths by 0.30 eV on average (14% of the gap, against a mark of 10%), mostly by being shallower, and ordered 87% of clearly different pairs rightly. Its charge transition levels missed 12 by 0.29 eV (15%), the screened hybrid's by 0.27 (14%), and both ordered only 55% rightly. HSE06 had the measured type of doping in 24 of 26 cases, and the site, shape or spin in 10 of 14, some of them measured on thicker crystals, and two hosts' ionisation energies missed by 3% on average. Before doubtful measurements were set aside those were 25 of 29, 10 of 15 and, for three hosts, 6%. No formation energy was checked against a measurement. In r²SCAN+rVV10, and mostly in Mo and W dichalcogenides, a cell about twice as large moved formation energies and levels by 0.02 eV on average (under 1% of the mean energy or gap), though a shallow carrier's can move by 0.2. In that functional VASP repeated 49 formation energies to 0.02 eV on average (0.7% of their mean size), and 99 levels to under 0.01 eV (0.3% of the gap). In 59 cases from across this kind, a search with three times the starts found an HSE06 state that was over 0.1 eV lower (4% of a typical gap) at 10 of 195 charges, by up to 0.85 eV, though at none in a Mo or W dichalcogenide.", "definitions": "A defect counts as named while its guests stay near their sites and no other atom leaves its own by most of a bond. Other defects of the same atoms, such as swaps, weren't searched in full. Charge transition levels are thermodynamic, between the lowest shapes and spins found at each charge, and include the weakly screened energy of charging a sheet in vacuum. Of the band gaps, only the screened hybrid's and G₀W₀'s have that energy too, so a level just beyond another method's edge (a negative depth) can be inside a free sheet's gap. The screened hybrid's depths can be a few tenths of an eV too large, as its gap is mostly wider than G₀W₀'s and lacks spin–orbit coupling. A substrate or a dielectric would narrow the gap, and make donors and acceptors shallower. A carrier spreads over the cell if its mean weight on the outer half of the atoms is over 60% of that on all. A charge that is only such a carrier isn't counted, and a method that doesn't hold a charge has no value for its levels. A defect that is positive at mid-gap acts as a donor, and one that is negative as an acceptor, while a neutral one may still be a deep trap. There two charges are given where a level lies within 0.1 eV, and a neutral defect's spread carrier counts as given up. The screening length is 2π times the in-plane polarisability. One-electron levels are Kohn–Sham eigenvalues above that method's valence band, aligned by the far atoms with no charge correction. They're among the ten bands on either side of the last filled one, less those that spread over the cell. Without spin or spin–orbit coupling each holds two electrons. HSE06's solid reservoirs have r²SCAN+rVV10's cells, which are scaled to its own minimum unless they hold layers, chains or molecules. In a limit that is rich in one of the host's elements, the monolayer sets the other's, and no further compound is considered. A method in which the monolayer is unstable against its elements has no such limits. Heights count from the bent sheet, and nearest atoms are in Å from the defect's middle, with z along the normal. Moments are Hirshfeld's. A small v is a vacancy.", "notes": ["N_Si(-2) fits the model of its charge poorly, so its correction is less sure.", "At the charge +2, r²SCAN+rVV10 didn't hold a further hole at the defect.", "At the charge +1, HSE06 didn't hold a further hole at the defect.", "The charge -3 wasn't tried, and may be stable too."], "host_values": {"lattice_constants_Å": {"HSE06": [2.889], "r²SCAN+rVV10": [2.892], "rev-vdW-DF2": [2.907]}, "bonds_in_HSE06_Å": {"Si–N": [1.73, 1.74], "W–N": [2.08]}, "band_gap_eV": {"HSE06": 2.64, "screened hybrid": 3.26, "r²SCAN+rVV10": 2.24, "rev-vdW-DF2": 2.08, "r²SCAN+rVV10 with spin–orbit coupling": 2.23, "G₀W₀ from r²SCAN, on HSE06's structure": 3.07}, "valence_band_from_the_vacuum_eV": {"HSE06": -5.48, "screened hybrid": -5.79, "r²SCAN+rVV10": -5.22, "rev-vdW-DF2": -5.35, "r²SCAN+rVV10 with spin–orbit coupling": -5.22}, "static_screening_length_in_r²SCAN+rVV10_Å": 46.8, "formation_energy_eV_per_formula_unit": {"HSE06": -7.08, "r²SCAN+rVV10": -7.95, "rev-vdW-DF2": -7.24}}, "formation_energy_when_neutral_eV": {"from N₂ gas and diamond-structure Si": {"HSE06": 9.75, "r²SCAN+rVV10": 9.54, "rev-vdW-DF2": 8.9}}, "charge_with_the_Fermi_level_at_mid_gap": {"HSE06": "-1", "screened hybrid": "-1", "r²SCAN+rVV10": "-1", "rev-vdW-DF2": "-1"}, "charges_stable_within_the_gap": {"HSE06": [0, -1, -2], "screened hybrid": [0, -1, -2]}, "charge_transition_levels": [{"transition": "(0/-1)", "from_the_vacuum_eV": {"HSE06": -4.63, "screened hybrid": -4.56, "r²SCAN+rVV10": -4.51, "rev-vdW-DF2": -4.71, "r²SCAN+rVV10 with spin–orbit coupling": -4.51}, "above_the_valence_band_eV": {"HSE06": 0.85, "screened hybrid": 1.23, "r²SCAN+rVV10": 0.71, "rev-vdW-DF2": 0.63, "r²SCAN+rVV10 with spin–orbit coupling": 0.71}, "below_the_conduction_band_eV": {"HSE06": 1.79, "screened hybrid": 2.03, "r²SCAN+rVV10": 1.53, "rev-vdW-DF2": 1.44, "r²SCAN+rVV10 with spin–orbit coupling": 1.52}}, {"transition": "(-1/-2)", "from_the_vacuum_eV": {"HSE06": -3.23, "screened hybrid": -3.41, "r²SCAN+rVV10": -3.47, "rev-vdW-DF2": -3.56, "r²SCAN+rVV10 with spin–orbit coupling": -3.47}, "above_the_valence_band_eV": {"HSE06": 2.25, "screened hybrid": 2.38, "r²SCAN+rVV10": 1.75, "rev-vdW-DF2": 1.78, "r²SCAN+rVV10 with spin–orbit coupling": 1.74}, "below_the_conduction_band_eV": {"HSE06": 0.39, "screened hybrid": 0.88, "r²SCAN+rVV10": 0.49, "rev-vdW-DF2": 0.3, "r²SCAN+rVV10 with spin–orbit coupling": 0.48}}], "agreement_of_the_methods": "HSE06, r²SCAN+rVV10 and rev-vdW-DF2 agree on the sign of the formation energy from the elements, and span 0.85 eV, or 9% of the largest. HSE06, screened hybrid, r²SCAN+rVV10 and rev-vdW-DF2 agree on its charge at mid-gap. From the vacuum, the 4 functionals' (0/-1) levels span 0.20 eV, or 8% of HSE06's gap. From the vacuum, the 4 functionals' (-1/-2) levels span 0.33 eV, or 13% of HSE06's gap.", "states": [{"charge": 0, "method": "HSE06", "net_spin_μB": 1, "structure": "One N lies 0.24 Å inwards and 0.25 Å sideways from a site of Si, with 3 N at 1.42 and 1.46 (×2) Å. From it, that site's other neighbours are 1 N at 2.31 Å. Around a taken site of Si, N–N has closed from 2.78 to 2.43 Å (×2) and N–N has closed from 2.89 to 2.45 Å.", "largest_moments_μB": ["N 0.34", "N 0.34"], "Bader_charges_e": ["N +0.08"], "one_electron_levels_in_the_gap_eV": {"HSE06": ["1.01: down, empty, 80% on N, 12% on Si, 8% on W"], "r²SCAN+rVV10 with spin–orbit coupling": ["0.45: empty"]}, "nearest_atoms": ["N 0.00 0.00 2.73", "N -0.15 -0.09 1.32", "N 1.09 -0.78 3.29", "N -0.13 1.34 3.29", "N -1.84 -1.06 3.64", "Si 2.67 -0.08 2.92", "Si 1.27 2.35 2.92", "Si -1.65 2.26 2.95", "Si 1.13 -2.56 2.95", "Si -3.12 -0.18 3.03", "Si -1.72 -2.61 3.03", "N 2.70 -0.11 1.20", "N 1.26 2.39 1.20", "W 1.25 0.72 -0.02", "N 2.71 1.56 3.44"]}, {"charge": -1, "method": "HSE06", "net_spin_μB": 0, "structure": "One N lies 0.26 Å inwards and 0.30 Å sideways from a site of Si, with 3 N at 1.43 and 1.47 (×2) Å. From it, that site's other neighbours are 1 N at 2.55 Å. Around a taken site of Si, N–N has closed from 2.78 to 2.44 Å (×2) and N–N has closed from 2.89 to 2.48 Å.", "Bader_charges_e": ["N -0.01"], "one_electron_levels_in_the_gap_eV": {"HSE06": ["0.12: filled, 72% on N, 19% on W, 9% on Si"], "r²SCAN+rVV10 with spin–orbit coupling": ["0.36 (×2): filled"]}, "charge_correction_eV": 1.16, "nearest_atoms": ["N 0.00 0.00 2.72", "N -0.13 -0.08 1.30", "N 1.09 -0.81 3.29", "N -0.15 1.35 3.29", "N -2.01 -1.16 3.78", "Si 2.63 -0.10 2.91", "Si 1.23 2.33 2.91", "Si -1.68 2.22 2.97", "Si 1.08 -2.56 2.97", "Si -3.16 -0.24 3.10", "Si -1.79 -2.61 3.10", "N 2.67 -0.12 1.19", "N 1.23 2.37 1.19", "W 1.22 0.71 -0.04", "N 2.67 1.54 3.43"], "next_states_found": [{"higher_by_eV": {"HSE06": 0.01}, "net_spin_μB": 0, "structure": "One N lies 0.34 Å inwards and 0.73 Å sideways from a site of Si, with 3 N at 1.44 and 1.48 (×2) Å. From it, that site's other neighbours are 1 N at 2.79 Å."}, {"higher_by_eV": {"HSE06": 0.4}, "net_spin_μB": 0, "structure": "One N lies 0.57 Å inwards and 0.82 Å sideways from a site of Si, with 2 N at 1.32 and 1.34 Å and 1 W at 2.61 Å. From it, that site's other neighbours are 2 N at 2.36 and 2.88 Å. Around a taken site of Si, N–N has closed from 2.78 to 2.35 Å."}]}, {"charge": -2, "method": "HSE06", "net_spin_μB": 1, "structure": "One N lies 0.45 Å inwards and 0.77 Å sideways from a site of Si, with 2 N at 1.40 Å, 1 Si at 2.14 Å and 1 W at 2.77 Å. From it, that site's other neighbours are 2 N at 2.42 and 2.82 Å.", "largest_moments_μB": ["N 0.50", "N 0.11", "N 0.08", "N 0.07", "W 0.06"], "Bader_charges_e": ["N -0.20"], "one_electron_levels_in_the_gap_eV": {"HSE06": ["0.25: up, filled, 70% on N, 22% on W, 7% on Si", "0.03: down, filled, 71% on N, 20% on W, 9% on Si", "2.56: down, empty, 74% on N, 16% on W, 10% on Si"], "r²SCAN+rVV10 with spin–orbit coupling": ["0.21: filled", "0.48: filled", "1.91: empty"]}, "charge_correction_eV": 4.66, "nearest_atoms": ["N 0.00 0.00 2.56", "N -0.48 -0.40 1.32", "N -0.53 1.08 3.28", "N -2.12 -1.50 3.66", "Si 0.97 1.87 2.93", "N 1.22 -1.64 3.85", "Si 2.27 -0.64 3.07", "N 0.96 1.96 1.19", "N 2.37 -0.57 1.27", "W 0.96 0.28 -0.02", "Si -2.01 1.88 2.93", "N 2.40 1.09 3.49", "Si -1.95 -3.02 3.10", "Si -3.37 -0.65 3.06", "Si 0.96 -3.07 3.14", "N -1.98 1.96 1.21", "W -1.96 0.28 0.03"], "next_states_found": [{"higher_by_eV": {"HSE06": 0.25}, "net_spin_μB": 1, "structure": "One N lies 0.35 Å inwards and 0.28 Å sideways from a site of Si, with 2 N at 1.37 and 1.48 Å. From it, that site's other neighbours are 2 N at 2.45 Å. Around a taken site of Si, N–N has closed from 2.78 to 2.43 Å."}]}], "lowest_neutral_shapes_of_the_search": [{"method": "r²SCAN+rVV10, roughly, in the small cell", "above_the_lowest_eV": 0.0, "net_spin_μB": 1, "structure": "One N lies 0.24 Å inwards and 0.25 Å sideways from a site of Si, with 3 N at 1.43 and 1.48 (×2) Å. From it, that site's other neighbours are 1 N at 2.34 Å. Around a taken site of Si, N–N has closed from 2.89 to 2.48 Å."}, {"method": "r²SCAN+rVV10, roughly, in the small cell", "above_the_lowest_eV": 0.57, "net_spin_μB": 1, "structure": "One N lies 0.53 Å inwards and 0.65 Å sideways from a site of Si, with 2 N at 1.31 and 1.37 Å and 1 W at 2.66 Å. From it, that site's other neighbours are 2 N at 2.30 and 2.69 Å. Around a taken site of Si, N–N has closed from 2.78 to 2.37 Å."}, {"method": "r²SCAN+rVV10, roughly, in the small cell", "above_the_lowest_eV": 0.84, "net_spin_μB": 3, "structure": "One N lies 0.32 Å inwards and 0.29 Å sideways from a site of Si, with 2 N at 1.38 and 1.43 Å. From it, that site's other neighbours are 2 N at 2.24 and 2.29 Å. Around a taken site of Si, N–N has closed from 2.78 to 2.44 Å."}, {"method": "r²SCAN+rVV10, roughly, in the small cell", "above_the_lowest_eV": 0.94, "net_spin_μB": 1, "structure": "One N lies 0.97 Å outwards and 0.33 Å sideways from a site of Si, with 2 N at 1.39 Å. From it, that site's other neighbours are 2 N at 2.25 and 2.85 Å. Around a taken site of Si, N–N has closed from 2.89 to 2.39 Å."}], "run_times": ["r²SCAN+rVV10 single point in our DFT code (112 atoms): 21 s on 4 vCPUs (AMD EPYC).", "r²SCAN+rVV10 rough relaxations of the search, up to eight in turn, in our DFT code, 16 runs (112 atoms): 128 to 5,679 s each on 4 vCPUs (AMD EPYC, Intel Xeon).", "relaxations with a learned potential, and not DFT (112 atoms): 12 s on one shared H100.", "relaxations with the learned potential PET-MAD, and not DFT (112 atoms): 221 s on 16 vCPUs (Intel Xeon).", "r²SCAN+rVV10 single point in our DFT code, 5 runs (252 atoms): 49 to 211 s each on 16 vCPUs (AMD EPYC, Intel Xeon).", "r²SCAN+rVV10 relaxation in our DFT code, 11 runs (252 atoms): 68 to 609 s each on 16 vCPUs (AMD EPYC, Intel Xeon).", "HSE06 single point in our DFT code (252 atoms): 15 s on one H200.", "HSE06 relaxation in our DFT code, 6 runs (252 atoms): 14 to 22 s each on one H200.", "HSE06 relaxation in our DFT code, 4 runs (252 atoms): 26 to 32 s each on one H100.", "HSE06 search for a lower electronic state in our DFT code, in which at least one calculation stopped for want of memory, 2 runs (252 atoms): 2,303 to 3,167 s each on 16 vCPUs (Intel Xeon).", "HSE06 search for a lower electronic state in our DFT code, 2 runs (252 atoms): 1,790 to 2,522 s each on 60 vCPUs (Intel Xeon).", "r²SCAN+rVV10 search for a lower electronic state in our DFT code, 4 runs (252 atoms): 204 to 638 s each on 16 vCPUs (AMD EPYC, Intel Xeon 6975P-C, Intel Xeon Platinum 8488C).", "screened hybrid single point in our DFT code (252 atoms): 31 s on one H200.", "screened hybrid single point with a search for a lower electronic state in our DFT code, 3 runs (252 atoms): 59 to 132 s each on one H100.", "rev-vdW-DF2 single point in our DFT code (252 atoms): 57 s on 16 vCPUs (AMD EPYC).", "rev-vdW-DF2 relaxation with a search for a lower electronic state in our DFT code, 3 runs (252 atoms): 85 to 268 s each on 16 vCPUs (AMD EPYC).", "r²SCAN+rVV10 spin–orbit single point in our DFT code (252 atoms): 18 s on one H200.", "r²SCAN+rVV10 spin–orbit single point with a search for a lower electronic state in our DFT code, 3 runs (252 atoms): 29 to 44 s each on one H100.", "HSE06 search for a lower electronic state in our DFT code, 2 runs (252 atoms): 51 to 64 s each on one H100."]}